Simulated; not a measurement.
{"formula": "Ni6Pt2Sb", "space_group": "P-1", "property": "orbital make-up of the electronic states", "method": {"name": "r²SCAN, with Löwdin's projections of the states", "program": "our DFT code", "known_error": "In our tests on 61 crystals, our DFT code and VASP agreed within 0.05 eV on a centre and 1 point on a share nine times in ten, but another choice of orbitals often changes a share by 10 to 60% of itself, and typically moves a centre by 0.1 eV, or by 0.3 for an early metal's d and 0.7 for a metal's p."}, "notes": ["Our DFT code projects the states on free atoms' orbitals, made orthogonal by Löwdin's method, and our own script averages over energy, so counts and shares are approximate.", "A shell's centre is the mean energy of the middle 80% of its filled states, over all its element's atoms, and its marks are the means around their 10% and 90% points. Its count includes its share of the bonds, so a formally empty shell has one too.", "Energies are from the Fermi level, and states are counted down to −12 eV, or −17 for Sb 5s and Sb 5p. A shell may have gaps between its marks, so its centre is a mean and needn't be a level. Weight in a distant band can pull a mark far out, and the centre too.", "Densities of states are of both spins, and are converged to about 5%, except beside narrow peaks and in dips. Those at the Fermi level are averaged over about 0.1 eV, so beside a steep edge they take in its tail.", "The rest of the states lies in shells that aren't named, such as most elements' outer s, or in no orbital, as between the atoms. Most metals' empty p shells aren't projected on, so their neighbours' counts and shares take in part of that weight.", "These states are calculated without spin–orbit coupling, which would split Pt 5d and Sb 5p.", "The remaining notes are on the crystal's structure and ground state.", "r²SCAN can give a metal moments that are too large, or that the real one lacks, and can choose the wrong order."], "structure": {"cell": {"a": 4.489, "b": 4.51, "c": 6.946, "alpha": 72.16, "beta": 71.28, "gamma": 60.2}, "sites": [["Ni", "2i", 0.0999, 0.7823, 0.6653], ["Ni", "2i", 0.3296, 0.3281, 0.0009], ["Ni", "2i", 0.4464, 0.1124, 0.6641], ["Pt", "2i", 0.2415, 0.544, 0.3357], ["Sb", "1a", 0, 0, 0]], "relaxed_in": "r²SCAN", "starting_structure": "a calculated one from the Alexandria database"}, "values": {"filled_shells": {"Ni 3d": {"electrons_per_atom": 8.9, "centre_eV": -1.95, "lower_mark_eV": -4.1, "upper_mark_eV": -0.6}, "Pt 5d": {"electrons_per_atom": 9.0, "centre_eV": -3.94, "lower_mark_eV": -5.9, "upper_mark_eV": -1.0}, "Sb 5s": {"electrons_per_atom": 1.6, "centre_eV": -11.24, "lower_mark_eV": -12.4, "upper_mark_eV": -4.8}, "Sb 5p": {"electrons_per_atom": 3.6, "centre_eV": -5.5, "lower_mark_eV": -7.7, "upper_mark_eV": -2.1}}, "states_at_the_fermi_level_per_eV_per_atom": 0.99, "mean_states_per_eV_per_atom_in_ranges_from_the_fermi_level": {"−1.5 to 0 eV": 1.77, "−0.3 to 0 eV": 0.99, "0 to 0.3 eV": 1.04, "0 to 1.5 eV": 0.55}, "shares_at_the_fermi_level_percent": {"Ni 3d": 75, "Pt 5d": 15, "Sb 5p": 3, "Sb 5s": 1, "the rest": 6}, "states_at_the_fermi_level_per_eV_per_atom_of_its_element": {"Ni 3d": 1.12, "Pt 5d": 0.67, "Sb 5s": 0.06, "Sb 5p": 0.25}}, "ground_state": {"method": "r²SCAN", "program": "our DFT code", "energy_above_hull_meV_per_atom": 70, "magnetic_order": "ferromagnetic"}, "notes_on_the_results": {"notes": ["Within 1.5 eV of the Fermi level the density of states, per eV and atom and averaged over about 0.1 eV, is highest (2.42) at −0.90 eV. Within 1.5 eV of the Fermi level it is lowest (0.28) at the upper end of that range."]}, "run_times": {"this_property": ["Our DFT code, r²SCAN single point with density of states (9 atoms, 486 k-points, 2,890-point k-mesh for the density of states, spin-polarised): 6.0 min on 16 vCPUs (Intel Xeon)."]}}